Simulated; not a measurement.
{"formula": "Mg2CoF6", "space_group": "R3", "property": "infrared spectrum", "method": {"name": "r²SCAN+U (U = 2.3 eV on Co), from the harmonic vibrations at Γ and the Born charges, with those charges from Berry phases, and with the electronic permittivity in HSE06", "program": "dft", "known_error": "In our tests of r²SCAN on 200 measured infrared and Raman lines of 41 crystals, half of the frequencies were within 1.6% and nine in ten within 7%, soft ones worst, but no intensity was compared with a measurement; none of those tests was on a magnet."}, "notes": ["In our tests HSE06's electronic permittivity was 5% below the measured one in MnO, and 7 to 25% below PBEsol+U's in four oxides.", "By symmetry, the optical modes are 8A + 8E, seen in both Raman and infrared spectra.", "Only a few kinds of bond are examined in naming a mode's motion, so it may also stretch others.", "The lines are at their harmonic, transverse frequencies. Stability away from Γ wasn't calculated. Intensities are areas, averaged over directions and for a mole of the formula as it's written. A relative one has the largest as 100. Brackets give the direction of the field that is absorbed. Only the main shares of the kinetic energy are given.", "The remaining notes are on the crystal's structure and ground state.", "In our tests on five chlorides and bromides, the gap in r²SCAN with a U was up to 1.5 eV too narrow. We have tested no fluoride, whose gap may be several eV too narrow.", "r²SCAN+U can choose the wrong magnetic order, or give one to a crystal that really has none."], "caution": "The crystal's structure or ground state is in some doubt; see the notes after the results.", "values": {"infrared_active_lines": 16, "strongest_line_cm-1": 417, "its_intensity_km_per_mol": 836, "total_intensity_km_per_mol": 2249, "highest_polar_longitudinal_frequency_cm-1": 595, "lines": [{"frequency_cm-1": 160, "symmetry": "A (∥ c)", "relative_intensity": 3, "raman_active": true, "kinetic_energy": "Co 48%, F 43%"}, {"frequency_cm-1": 171, "symmetry": "E (⊥ c)", "relative_intensity": 1, "raman_active": true, "kinetic_energy": "F 98%"}, {"frequency_cm-1": 229, "symmetry": "A (∥ c)", "relative_intensity": 2, "raman_active": true, "kinetic_energy": "F 70%, Mg 19%"}, {"frequency_cm-1": 236, "symmetry": "E (⊥ c)", "relative_intensity": 15, "raman_active": true, "kinetic_energy": "F 58%, Co 34%"}, {"frequency_cm-1": 250, "symmetry": "A (∥ c)", "relative_intensity": 10, "raman_active": true, "kinetic_energy": "F 88%"}, {"frequency_cm-1": 270, "symmetry": "E (⊥ c)", "relative_intensity": 6, "raman_active": true, "kinetic_energy": "F 73%, Mg 21%"}, {"frequency_cm-1": 283, "symmetry": "E (⊥ c)", "relative_intensity": 6, "raman_active": true, "kinetic_energy": "F 82%"}, {"frequency_cm-1": 304, "symmetry": "E (⊥ c)", "relative_intensity": 10, "raman_active": true, "kinetic_energy": "F 55%, Mg 37%"}, {"frequency_cm-1": 329, "symmetry": "A (∥ c)", "relative_intensity": 9, "raman_active": true, "kinetic_energy": "F 91%", "motion": "stretches Co–F"}, {"frequency_cm-1": 372, "symmetry": "E (⊥ c)", "relative_intensity": 3, "raman_active": true, "kinetic_energy": "F 55%, Mg 35%", "motion": "stretches Mg–F"}, {"frequency_cm-1": 374, "symmetry": "A (∥ c)", "relative_intensity": 33, "raman_active": true, "kinetic_energy": "F 60%, Mg 40%", "motion": "stretches Mg–F"}, {"frequency_cm-1": 417, "symmetry": "E (⊥ c)", "relative_intensity": 100, "raman_active": true, "kinetic_energy": "F 63%, Mg 30%", "motion": "stretches Mg–F and Co–F"}, {"frequency_cm-1": 449, "symmetry": "A (∥ c)", "relative_intensity": 11, "raman_active": true, "kinetic_energy": "Mg 73%, F 23%", "motion": "stretches Mg–F"}, {"frequency_cm-1": 463, "symmetry": "A (∥ c)", "relative_intensity": 18, "raman_active": true, "kinetic_energy": "F 76%, Mg 23%", "motion": "stretches Mg–F"}, {"frequency_cm-1": 476, "symmetry": "E (⊥ c)", "relative_intensity": 42, "raman_active": true, "kinetic_energy": "F 66%, Mg 32%", "motion": "stretches Mg–F"}, {"frequency_cm-1": 510, "symmetry": "A (∥ c)", "relative_intensity": 0, "raman_active": true, "kinetic_energy": "F 97%", "motion": "stretches Co–F and Mg–F"}]}, "structure": {"cell": {"a": 5.173, "c": 13.943}, "sites": [["Mg", "3a", 0, 0, 0], ["Mg", "3a", 0, 0, 0.198], ["Co", "3a", 0, 0, 0.5049], ["F", "9b", 0.0115, 0.3399, 0.5916], ["F", "9b", 0.0308, 0.6286, 0.7666]], "relaxed_in": "r²SCAN+U (U = 2.3 eV on Co)", "starting_structure": "a calculated one from the Alexandria database"}, "ground_state": {"method": "r²SCAN+U", "program": "dft", "energy_above_hull_meV_per_atom": 85, "magnetic_order": "ferromagnetic", "kind_of_order_is_decided_in_this_method": false}, "notes_on_the_results": {"notes": ["The Born charges, as means over directions and each element's atoms, are 2.03 for Mg, 2.09 for Co and −1.02 for F. A line's dipole needn't follow from the mean Born charges, since their principal values run from −1.43 to −0.71 for F.", "The remaining notes are on the crystal's structure and ground state.", "The magnetic order is undecided, since the lowest states are too close to rank with confidence."]}, "run_times": {"this_property": ["r²SCAN+U finite-difference Γ-point phonons with their ground state (9 atoms, 98 k-points, spin-polarised): 2.1 min on 16 vCPUs (Intel Xeon).", "r²SCAN+U single point with Berry-phase polarisation, 19 runs (9 atoms, 5×5×5 k-mesh, spin-polarised): 7 to 21 s each on 4 vCPUs (AMD EPYC), summing to 5.0 min.", "HSE06 single point (9 atoms, 3×3×3 k-mesh, spin-polarised): 14 s on 16 vCPUs (AMD EPYC).", "HSE06 DFPT permittivity and Born charges with their ground state (9 atoms, 3×3×3 k-mesh, further k-points of its own for the field's response, spin-polarised): 84 s on 16 vCPUs (Intel Xeon).", "Together these used 80 vCPU-minutes."]}}